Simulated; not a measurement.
{"formula": "Rb2SiTe2S", "space_group": "P-1", "property": "spin–orbit splittings at the band edges", "method": {"name": "r²SCAN with spin–orbit coupling", "program": "dft", "known_error": "In our tests on 11 semiconductors with no atom heavier than tellurium, r²SCAN's split-off energies were typically 5% under the measured ones (in Carrier and Wei, arXiv:cond-mat/0403409), while its gaps are usually too narrow, and its spin splittings have had only one test against measurement (Sakano et al., arXiv:1205.3005)."}, "notes": ["The bands, and so the gap, were made self-consistent with spin–orbit coupling, with no atom moved.", "The crystal has an inversion, which with time reversal keeps every level twofold, so no band's spins are split.", "Coordinates of k are in the reciprocal axes of the conventional cell.", "The remaining notes are on the crystal's structure and ground state.", "The gap in r²SCAN+rVV10 is typically 20 to 30% too narrow, by our tests.", "With spin–orbit coupling a gap in r²SCAN+rVV10 is usually too narrow, so it needn't be nearer the real one than the gap without."], "values": {"r²SCAN_gap_without_the_coupling_eV": 2.23, "r²SCAN_gap_with_the_coupling_eV": 2.12, "valence_top_at": "zone-boundary point k = (0, 0.5, 0)", "conduction_bottom_at": "zone-boundary point k = (0, 0.5, 0)", "valence_spin_splitting_meV": 0, "valence_spin_splitting_coefficient_α_eV_Å": 0, "conduction_spin_splitting_meV": 0, "conduction_spin_splitting_coefficient_α_eV_Å": 0}, "structure": {"cell": {"a": 7.288, "b": 8.01, "c": 9.328, "alpha": 85.47, "beta": 63.93, "gamma": 66.58}, "sites": [["Rb", "2i", 0.1388, 0.0939, 0.1786], ["Rb", "2i", 0.258, 0.3168, 0.6548], ["Si", "2i", 0.4457, 0.4557, 0.168], ["Te", "2i", 0.2084, 0.6933, 0.3993], ["Te", "2i", 0.4093, 0.8605, 0.77], ["S", "2i", 0.2819, 0.4762, 1.0134]], "relaxed_in": "r²SCAN+rVV10", "starting_structure": "a calculated one from the Open Quantum Materials Database"}, "ground_state": {"method": "r²SCAN+rVV10", "program": "dft", "energy_above_hull_meV_per_atom": 10, "magnetic_order": "none"}, "notes_on_the_results": {"notes": ["Without the coupling, neither edge is a threefold level that lies clear of the other bands, so no split-off energy is given."]}, "run_times": {"this_property": ["r²SCAN single point (12 atoms, 24 k-points): 12 s on 4 vCPUs (Intel Xeon).", "r²SCAN single point (12 atoms, 100 k-points): 12 s on 16 vCPUs (Intel Xeon).", "r²SCAN single point with band energies (12 atoms, 24 k-points, bands at 93 k-points): 18 s on 16 vCPUs (Intel Xeon).", "r²SCAN single point with band energies (12 atoms, 24 k-points, bands at 24 k-points): 22 s on 4 vCPUs (Intel Xeon).", "r²SCAN+SOC single point with band energies (12 atoms, 24 k-points, with a search for the band edges over many further k-points): 28 s on 16 vCPUs (Intel Xeon).", "Together these used 18 vCPU-minutes."]}}